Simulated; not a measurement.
{"formula": "MgCdSi2P4", "space_group": "I-4", "property": "surface energy and band edges", "of": {"face": "(0 0 1)", "terminations": ["half a plane of P, with CdSi at 1.31 Å beneath it as cut", "half a plane of P, with MgSi at 1.28 Å beneath it as cut"]}, "method": {"name": "r²SCAN on a slab, with HSE06 for the band edges that are marked so", "program": "dft", "known_error": "In our tests on ten faces, ionisation energies were on average 0.4 eV off in HSE06 and 0.8 in r²SCAN, and up to 1.1 and 1.7 too low (MgO), and seven faces' affinities 0.3 and 0.4 eV off on average, and up to 0.9 and 1.2; the surface energy is untested."}, "notes": ["The band edges are the crystal's own, and leave out the face's states in the gap, which either side may hold.", "The cut leaves half of one plane on each side, and a face that ends in a whole plane can have very different values.", "The cut breaks 6.2 Si–P (2.25 Å), 3.1 Cd–P (2.57 Å) and 3.1 Mg–P (2.54 Å) bonds per nm², for the two new faces together.", "The slab's two sides differ, so its energy and stress are their means, and any pair of numbers is in the order of the terminations.", "The slab is bare and stoichiometric. A learned potential (PET-OMat) chose its cut and starting positions, from which r²SCAN relaxed it, with its middle held. A reconstruction may have been missed.", "The remaining notes are on the crystal's structure and ground state.", "The gap in r²SCAN is typically 20 to 30% too narrow, by our tests."], "caution": "Some of these results are doubtful; see the notes after them.", "values": {"mean_surface_energy_J_per_m2": 1.16, "ionisation_energy_eV": [5.99, 5.96], "electron_affinity_eV": [4.27, 4.23], "ionisation_energy_hse06_eV": [6.25, 6.23], "electron_affinity_hse06_eV": [4.14, 4.12], "filled_surface_states_above_valence_top_eV": 0.82, "empty_surface_states_below_conduction_bottom_eV": 0.52, "mean_tensile_surface_stress_averaged_over_directions_N_per_m": 1.5, "outer_atoms_move_out_from_slab_middle_A": [{"P": 0.04}, {"P": {"least": 0.03, "greatest": 0.14}}]}, "structure": {"cell": {"a": 5.702, "c": 10.355}, "sites": [["Mg", "2a", 0, 0, 0], ["Cd", "2c", 0, 0.5, 0.25], ["Si", "2b", 0, 0, 0.5], ["Si", "2d", 0, 0.5, 0.75], ["P", "8g", 0.2056, 0.253, 0.6231]], "relaxed_in": "r²SCAN", "starting_structure": "a calculated one from the Open Quantum Materials Database", "slab": {"atoms": 64, "thickness_A": 20.7, "surface_cell": {"a": 5.7, "b": 11.4, "gamma": 90.0}}}, "ground_state": {"method": "r²SCAN", "program": "dft", "energy_above_hull_meV_per_atom": 0, "magnetic_order": "none"}, "notes_on_the_results": {"notes": ["Relaxing forms new P–P bonds of 2.29 Å.", "It moves Si atoms by up to 1.1 Å, so the values are of a face that has rearranged, and may no longer end as it was cut.", "The slab has a gap of at most 0.4 eV, because its faces have states of their own or charge passes between them. Moments or a larger reconstruction could widen the gap and lower the energy.", "The face's states suggest that broken Si–P bonds are left dangling, and a face that rebonds can have a far lower energy and other band edges.", "Another cut of this face gives 1.12 J/m², as the mean of its two sides.", "Another cut of this face, which the learned potential puts about as low or lower, wasn't calculated to the end or failed a check."]}, "run_times": {"this_property": ["The learned potential PET-OMat, first guess at the structure, which DFT may not use (8 atoms): 11 s on 4 vCPUs (Intel Xeon).", "The learned potential PET-OMat, screening and relaxations of candidate slabs, 3 runs (at most 128 atoms): from 91 s (1 face) to 5.0 min (14 faces) on 16 vCPUs (AMD EPYC), summing to 8.0 min.", "r²SCAN single point, 28 runs: from 13 s (32 atoms, 16 k-points, cell with vacuum) to 5.2 min (80 atoms, 54 k-points, cell with vacuum) on 16 vCPUs, summing to 29 min.", "r²SCAN single point, 6 runs: from 7 s (8 atoms, 96 k-points) to 30 s (24 atoms, 4 k-points, cell with vacuum) on 4 vCPUs, summing to 1.9 min.", "r²SCAN single point (48 atoms, 8 k-points, cell with vacuum): 4 s on one H100 GPU.", "r²SCAN relaxation in a fixed cell (24 atoms, 9 k-points, cell with vacuum, 5 steps): 62 s on 4 vCPUs (Intel Xeon Platinum 8375C).", "r²SCAN relaxation in a fixed cell, 10 runs (cell with vacuum): from 32 s (48 atoms, 6 k-points, 6 steps) to 6.7 min (80 atoms, 24 k-points, 12 steps) on 16 vCPUs (AMD EPYC), summing to 15 min.", "r²SCAN single point with band energies, 4 runs (cell with vacuum): from 55 s (40 atoms, 16 k-points, bands at 20 k-points) to 2.3 min (64 atoms, 15 k-points, bands at 22 k-points) on 16 vCPUs (AMD EPYC), summing to 6.5 min.", "r²SCAN single point with band energies (8 atoms, 4×4×4 k-mesh, bands at 1 k-point): 8 s on 4 vCPUs (AMD EPYC).", "HSE06 single point with band energies (8 atoms, 4×4×4 k-mesh, bands at 2 k-points): 12 s on 16 vCPUs (AMD EPYC).", "HSE06 single point, 5 runs (cell with vacuum): from 96 s (24 atoms, 4 k-points) to 51 min (48 atoms, 8 k-points) on 16 vCPUs (AMD EPYC), summing to 89 min.", "Together these used 40 vCPU-hours and 4 s of an H100.", "These runs were for 7 cuts of its faces together."]}}